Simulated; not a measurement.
{"formula": "AuInS", "space_group": "P2_1/c", "property": "point defect", "of": {"defect": "Tm on In's site"}, "method": {"name": "r²SCAN supercell at one k-point, searched from several starting structures in PBEsol, corrected for its size, and set against HSE06's band edges, with the 4f electrons of Tm held in the core, as many as Tm³⁺ has", "program": "VASP 6.6.1, with our DFT code for the band edges and the permittivity, and pydefect 0.10.1 for the correction", "known_error": "This sort of defect wasn't checked systematically, but donors' levels deeper than 0.1 eV were 0.4 eV from measured ones on average, and anion vacancies' 0.6 eV; any level at which the 4f shell of Tm gains or loses an electron is missing, and so is any charge that needs one; formation energies were 0.5 eV off for Schottky and Frenkel pairs, nearly all in halides, and a like calculation of neutral oxygen vacancies was 0.8 eV off."}, "notes": ["Charges from +2 to 0 were calculated, in a supercell of 48 atoms whose images lie 9.9 Å apart. There, at one mean-value k-point, away from Γ, VASP relaxed ten defect structures with PBEsol, and then, with r²SCAN, the best at each charge that the defect held. A relaxation stops, often at its first step in the second functional, once it is predicted to gain under 4 meV more in the first or 8 meV in the second, and that gain is counted. One that runs out of steps may have up to 50 meV left. The size correction (after Kumagai and Oba) uses a static permittivity of 12 to 25 by axis.", "Only the nearest neighbours are listed, so longer bonds may be left out.", "The remaining notes are on the crystal's structure and ground state.", "The gap in r²SCAN is typically 20 to 30% too narrow, by our tests."], "caution": "Some of these results are doubtful; see the notes after them.", "values": {"host_band_gap_eV": 1.39, "stable_charges": [0], "further_charges_may_be_stable": true, "transition_levels": [], "formation_energy_with_fermi_level_at_valence_band_top_eV": {"0": 2.2}, "formation_energy_with_fermi_level_in_mid_gap_eV": 2.2, "growth_for_these_energies": {"favours_the_defect": "most", "chemical_potentials_from_elements_at_0_K_eV": {"Tm": -4.66, "In": -0.56}, "in_equilibrium_with": ["the phases into which the crystal would decompose, in its place", "solid In₂S₃ from the Materials Project", "solid Tm₂S₃ from the Materials Project"]}}, "structure": {"cell": {"a": 6.608, "b": 6.419, "c": 7.206, "beta": 114.58}, "sites": [["Au", "4e", 0.2342, 0.2417, 0.2561], ["In", "4e", 0.3674, 0.6139, 0.1963], ["S", "4e", 0.1397, 0.6263, 0.8017]], "relaxed_in": "r²SCAN", "starting_structure": "a calculated one from the Alexandria database"}, "ground_state": {"method": "r²SCAN", "program": "our DFT code", "energy_above_hull_meV_per_atom": 42, "magnetic_order": "none"}, "notes_on_the_results": {"notes": ["Aligned by the mean electrostatic potential, HSE06's valence-band top lies 0.21 eV below r²SCAN's, and its conduction-band bottom 0.05 eV above r²SCAN's, whose gap is 1.13 eV with the supercell's settings. These values leave out spin–orbit coupling, which hardly changes the ground state's gap. Unless it is said below, a deep level stays put while those edges move, so its depth changes by that edge's shift.", "The defect is neutral at every Fermi level, with no level in the gap.", "At a charge of 0, it has 2 S at 2.57 to 2.60 Å and 2 Au at 2.73 Å, where In had 2 S at 2.56 to 2.61 Å and 2 Au at 2.64 Å.", "These energies put the crystal 42 meV per atom above its competing phases of other formulas, so it is taken as level with them, which narrows the chemical potentials' range or fixes them.", "The 4f electrons of Tm are held in the core, so any band edge, level or trapping that they would bring is left out. No run was made at a negative charge, since the search stops where PBEsol shows no level of the defect's own for more electrons, so such a state isn't ruled out."]}, "run_times": {"this_property": ["Our DFT code, r²SCAN single point (12 atoms, 36 k-points): 12 s on 4 vCPUs (Intel Xeon).", "Our DFT code, HSE06 single point with band energies (12 atoms, 64 k-points, bands at 7 k-points): 3.3 min on 16 vCPUs (AMD EPYC).", "Our DFT code, r²SCAN single point with band energies (12 atoms, 80 k-points, bands at 4 k-points): 20 s on 4 vCPUs (Intel Xeon).", "Our DFT code, r²SCAN DFPT Γ-point phonons, permittivity and Born charges with their ground state (12 atoms, 90 k-points, 7×7×7 k-mesh for the density and further k-points of its own for the field's response): 2.1 min on 16 vCPUs (AMD EPYC).", "pydefect, finite-size charge corrections, 5 runs: 1 to 2 s each on 4 vCPUs (AMD EPYC), summing to 8 s.", "Its runs, timed or not, include those on the perfect crystal, and any on an element, but not those behind its hull of competing phases."]}}